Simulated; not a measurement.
{"formula": "CuTiF6", "space_group": "P-1", "property": "magnetic ground state among collinear orders", "method": {"name": "r²SCAN", "program": "dft", "known_error": "On insulators without a U in our tests, it told rightly whether a magnet has a net moment or is an antiferromagnet in 124 of 135, missed measured ordered moments by 0.4 μB on average, and gave an order to 9 of 22 that really have none. Its competing phases and elements may have used one too. Put on one zero, their energies agreed within 0.13 meV per atom in nine of ten, but about one magnetic run in fifty ended in another state."}, "notes": ["The moments are spins alone, and a site's is that within a sphere whose radius is about 0.4 of its atom's shortest bond.", "A label such as F1 counts that element's sites, in the structure's order."], "caution": "Some of these results are doubtful; see the notes after them.", "values": {"magnetic_order": "antiferromagnetic", "kind_of_order_is_decided_in_this_method": true, "net_moment_μB_per_formula_unit": 0.0, "site_moments_μB": {"Cu": [0.8, -0.8], "F1": [0.04, -0.04], "F2": [0.04, -0.04]}, "list_of_orders": [{"order": "the ground state's order (spins opposed in all of the Cu–Cu pairs at 4.99 Å, all at 5.10 Å and none at 5.29 Å)", "energy_meV_per_magnetic_atom": -2.0}, {"order": "spins opposed in all of the Cu–Cu pairs at 4.99 Å, none at 5.10 Å and none at 5.29 Å", "energy_meV_per_magnetic_atom": -2.0}, {"order": "spins opposed in none of the Cu–Cu pairs at 4.99 Å, none at 5.10 Å and all at 5.29 Å", "energy_meV_per_magnetic_atom": -1.6}, {"order": "spins opposed in none of the Cu–Cu pairs at 4.99 Å, all at 5.10 Å and all at 5.29 Å", "energy_meV_per_magnetic_atom": -1.4}, {"order": "parallel spins", "energy_meV_per_magnetic_atom": 0}]}, "structure": {"cell": {"a": 4.99, "b": 5.098, "c": 5.292, "alpha": 62.46, "beta": 89.75, "gamma": 61.79}, "sites": [["Cu", "1a", 0, 0, 0], ["Ti", "1f", 0.5, 0, 0.5], ["F", "2i", 0.1445, 0.1122, 0.2495], ["F", "2i", 0.2476, 0.1194, 0.7429], ["F", "2i", 0.3985, 0.4529, 0.2724]], "relaxed_in": "r²SCAN", "starting_structure": "a calculated one from the Materials Project"}, "ground_state": {"method": "r²SCAN", "program": "dft", "energy_above_hull_meV_per_atom": 0}, "notes_on_the_results": {"notes": ["By their coarse meshes of k-points, the list's energies can be several meV off.", "Learned potentials relaxed some other structures of this formula and put them higher, and DFT didn't calculate them, so one may still be lower.", "Spins are opposed in all of the Cu–Cu pairs at 4.99 Å and in all at 5.10 Å. The spins form alternating (110) layers, 4.1 Å apart.", "This is the lowest state found from nine collinear starts. The list's distances and energies, per Cu, are from rougher runs with fewer k-points, on the structure relaxed from parallel spins. With the full k-points, and relaxed only where that promised a gain, this state lies 2.0 meV per Cu below parallel spins. Relaxing this order promised next to no gain, so its structure is the one to which the parallel start relaxed. The list leaves out further states, from −0.5 up.", "Without a U, the gap in r²SCAN of a compound with moments on an open d shell can be several times too narrow."]}}